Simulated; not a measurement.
{"material": "amorphous Zn₅₁Ga₄₉ oxide", "nominal_atomic_percent": {"Ga": 21.83, "O": 55.46, "Zn": 22.72}, "how_its_cells_were_made": "The learned potential PET-MAD-S 1.6 cooled 6 melts of about 101 atoms (starting temperature 2600 to 3300 K) at 58 to 72 K/ps, with its pressure corrected to DFT's, to 45% of their starting temperature, and then to 300 K in a few ps. VASP, in r²SCAN+rVV10 without spin, then relaxed each glass's atoms and volume at 0 K. Springs kept the hot anions from pairing. So fast a quench leaves more disorder than a real glass has, and the composition may really crystallise or unmix.", "cell": "Number 6 of 6. One cell's values scatter about the glass's.", "atoms_in_the_cell": {"Ga": 22, "O": 56, "Zn": 23}, "structure": {"method": "A learned potential's quench, last relaxed in r²SCAN+rVV10 by our DFT code.", "cubic_cell_side_angstrom": 10.785, "positions_angstrom": {"Ga": [[0.47, 0.17, 9.73], [9.98, 3.14, 9.87], [9.51, 10.32, 2.9], [1.78, 9.1, 5.05], [2.86, 8.13, 7.94], [5.66, 3.08, 3.2], [4.15, 2.33, 6.76], [6.0, 10.72, 6.62], [1.73, 10.01, 2.16], [0.75, 6.15, 9.3], [5.26, 0.67, 9.38], [0.36, 2.06, 1.65], [6.63, 0.07, 3.59], [4.56, 8.51, 2.37], [10.42, 8.31, 0.7], [7.47, 4.6, 1.19], [8.51, 6.72, 7.15], [4.37, 3.67, 9.65], [3.67, 0.8, 4.22], [2.1, 4.68, 0.82], [7.81, 5.42, 4.31], [5.84, 5.74, 7.96]], "O": [[5.83, 3.92, 1.47], [8.22, 10.14, 4.2], [8.57, 4.41, 2.73], [10.25, 7.31, 9.95], [0.2, 6.98, 1.91], [6.0, 4.88, 3.86], [9.38, 8.1, 6.36], [3.22, 8.87, 6.31], [8.45, 4.0, 10.52], [1.44, 1.34, 8.66], [2.25, 6.14, 10.46], [2.76, 1.62, 5.64], [8.44, 7.13, 3.62], [1.23, 7.3, 4.74], [9.92, 1.37, 2.85], [4.49, 0.68, 7.57], [7.3, 6.34, 5.84], [5.72, 2.4, 9.67], [3.5, 3.49, 7.98], [3.09, 3.28, 0.09], [10.46, 1.64, 10.78], [1.86, 1.08, 1.96], [0.73, 3.95, 6.57], [5.18, 3.05, 5.44], [2.83, 10.03, 3.78], [7.38, 1.13, 6.62], [4.3, 8.2, 9.14], [1.58, 6.81, 7.79], [6.31, 8.92, 6.43], [0.31, 9.46, 3.33], [4.59, 6.34, 6.78], [8.05, 6.34, 0.89], [6.65, 10.43, 8.78], [5.37, 7.25, 1.22], [2.75, 4.92, 4.96], [8.97, 9.2, 1.49], [7.2, 6.98, 8.55], [9.8, 10.29, 8.81], [6.11, 9.49, 2.48], [0.6, 4.29, 9.6], [0.56, 3.91, 1.64], [4.11, 0.29, 10.69], [4.28, 7.4, 3.83], [0.83, 10.2, 6.14], [3.13, 5.31, 2.19], [5.29, 0.16, 4.88], [4.2, 1.99, 2.93], [9.1, 2.55, 8.34], [8.57, 3.83, 5.25], [3.03, 8.88, 1.43], [6.7, 4.19, 7.58], [9.53, 5.54, 8.07], [0.72, 9.82, 0.47], [1.91, 9.51, 8.81], [5.14, 5.32, 9.64], [7.03, 1.85, 3.3]], "Zn": [[7.43, 7.97, 1.85], [1.53, 5.82, 6.19], [2.52, 6.4, 3.58], [8.46, 0.63, 8.13], [7.85, 8.41, 5.13], [10.36, 7.59, 3.69], [9.61, 3.91, 6.94], [7.03, 2.95, 6.13], [10.42, 9.33, 7.31], [1.57, 3.2, 8.27], [4.67, 5.02, 5.37], [1.9, 3.26, 5.23], [8.59, 6.21, 9.83], [7.33, 3.23, 9.07], [6.16, 8.6, 8.53], [10.02, 5.39, 1.88], [3.53, 1.69, 1.1], [3.08, 9.48, 10.37], [8.78, 2.64, 3.69], [5.01, 5.65, 2.25], [2.18, 0.16, 7.33], [4.13, 6.76, 10.53], [4.82, 7.94, 5.61]]}}, "density": {"method": "The volume that VASP's r²SCAN+rVV10 gave after the learned potential's quench.", "known_error": "It was 4% from the measured density (root mean square) in 45 oxide glasses and dense films.", "g_per_cm3": 5.21}, "thermal_conductivity": {"method": "Calculated by the harmonic theory of Allen and Feldman, in r²SCAN+rVV10 without spin, by our plane-wave PAW DFT code. That relaxed the cell's atoms again at its volume, to 0.003 eV/Å, and found its force constants by perturbation theory, at 500 eV and Γ. They were interpolated to 4×4×4 wavevectors, with the long-ranged forces of the Born charges. A mode's diffusivity sums its couplings to the others by the heat flux, and we gave that sum's delta function a Gaussian's standard deviation of 1 meV, which is four spacings of the lower half of the modes. The modes have Bose–Einstein statistics, and the structure is frozen at every temperature. Anharmonicity, the long free paths of sound waves, any electrons' heat and a film's interfaces are left out.", "known_error": "It usually reads low, and it failed its check on films. For about 55 bulk oxide glasses at room temperature, it gave a median 0.8 of the measured value, and 0.65 to 1.1 for eight in ten. About a quarter of those were measured as diffusivities, which we multiplied by our own heat capacities. For 19 oxide and nitride films the median was 0.8 too, but that range was 0.5 to 1.6, and it predicted the changes between one laboratory's films no better than assuming none. In–Zn and In–Ga–Zn oxides read 0.45 to 0.75, and no oxide of Hf or Zr could be checked. Other temperatures are nearly unchecked, and the cold values can be much lower still, as Si₃N₄'s was at 100 K.", "at_300_k_w_per_m_k": 0.738, "along_x_y_and_z_at_300_k_w_per_m_k": [0.713, 0.761, 0.74], "by_temperature_w_per_m_k": {"100 K": 0.442, "150 K": 0.565, "200 K": 0.645, "250 K": 0.699, "300 K": 0.738, "400 K": 0.785, "500 K": 0.811, "600 K": 0.826}}, "dielectric_response": {"method": "Perturbation theory in r²SCAN+rVV10 by our DFT code, on a shifted 2×2×2 mesh, with the ions' part from the harmonic modes at Γ. One soft mode can dominate that part in a cell.", "known_error": "These weren't themselves checked against measurements. In 356 oxide cells both constants were a median 2% above those of a method in VASP, whose static constant erred by about 25% against measured oxides. That one was 1.6 to 1.8 times too high for five of nine films with much La or Zr, and only 0.4 to 0.6 of the four highest measured constants, those of Nb₂O₅, SrTa₂O₆, LaLuO₃ and a bismuth borate.", "electronic_dielectric_constant": 3.69, "static_dielectric_constant": 11.5, "mean_born_charges_e": {"Ga": 2.83, "O": -1.96, "Zn": 2.07}}, "run_times": ["r²SCAN+rVV10 relaxation, perturbation theory with a field and Allen–Feldman sums in our DFT code (101 atoms): 581 s on 16 vCPUs (AMD EPYC)."]}